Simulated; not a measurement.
{"formula": "Tm2O2S", "space_group": "P-3m1", "property": "Seebeck coefficient against doping and temperature", "of": {"carriers": "electrons"}, "method": {"name": "Boltzmann equation at a constant relaxation time, on HSE06's bands without spin–orbit coupling, as our own script fitted them to its levels and r²SCAN's", "program": "Our DFT code and BoltzTraP2 26.3.1", "known_error": "In our only tests with gaps over 1 eV in r²SCAN, on three oxides and TiCoSb, whose gaps reach 2.2 eV, it fell short of all 14 measured coefficients, typically by a third. Those tests were with spin–orbit coupling."}, "notes": ["BoltzTraP2 interpolated the bands from 191 k-points that symmetry leaves distinct, and misses further points near the edges by about 1 meV.", "Each mass is that of one parabolic band with as many electrons and the same conductivity or Seebeck coefficient.", "The values without an axis are for grains of all orientations side by side.", "While one sign of carrier conducts, the coefficient depends on how the relaxation time changes with energy, and not on its length. The second set of values has scattering in proportion to the density of states, which in doped crystals missed measurements by more, nearly always falling short, and sometimes had the wrong sign.", "The highest power factor is sought among the dopings of 10¹⁷ to 10²¹ per cm³ that give the coefficient the carriers' own sign, and leave the Fermi level within 0.5 eV of the gap.", "Doping only moves the Fermi level in the static crystal's bands, which is crude at 10²¹ per cm³. Phonon drag and polarons are left out, and whether the crystal can be so doped or so heated isn't calculated.", "The remaining notes are on the crystal's structure and ground state.", "Tm is calculated as trivalent, with its 4f electrons held in the core, so their moment and levels are left out. Its PAW file is pslibrary's, regenerated with an added f projector that was set by agreement with VASP.", "Tm's empty 4f level may really lie below the conduction band, and narrow the gap.", "The gap in r²SCAN is usually too narrow, unless a real 4f level lies inside it."], "caution": "Some of these results are doubtful; see the notes after them.", "structure": {"cell": {"a": 3.714, "c": 6.49}, "sites": [["Tm", "2d", "1/3", "2/3", 0.284], ["O", "2d", "1/3", "2/3", 0.6289], ["S", "1a", 0, 0, 0]], "relaxed_in": "r²SCAN", "starting_structure": "a measured one from the Crystallography Open Database"}, "values": {"net_doping_per_cm3": [1e+18, 1e+19, 1e+20, 1e+21], "seebeck_coefficient_microvolt_per_K": {"300 K": [-519, -323, -144, -39], "600 K": [-612, -414, -223, -78], "900 K": [-668, -470, -276, -114]}, "seebeck_coefficient_with_scattering_by_density_of_states_microvolt_per_K": {"300 K": [-460, -268, -104, -16], "600 K": [-556, -359, -173, -32], "900 K": [-608, -410, -217, -53]}, "seebeck_coefficient_by_axis_microvolt_per_K": {"a": {"300 K": [-519, -323, -144, -38], "600 K": [-611, -413, -222, -75], "900 K": [-665, -467, -273, -108]}, "c": {"300 K": [-521, -325, -146, -41], "600 K": [-615, -418, -227, -85], "900 K": [-676, -478, -284, -127]}}, "conductivity_over_relaxation_time_1e18_per_ohm_m_s": {"300 K": [0.045, 0.45, 4.5, 39], "600 K": [0.044, 0.44, 4.3, 38], "900 K": [0.041, 0.41, 4.1, 36]}, "conductivity_over_relaxation_time_by_axis_1e18_per_ohm_m_s": {"a": {"300 K": [0.049, 0.49, 4.8, 41], "600 K": [0.047, 0.47, 4.6, 39], "900 K": [0.044, 0.43, 4.3, 37]}, "c": {"300 K": [0.038, 0.38, 3.8, 35], "600 K": [0.038, 0.38, 3.7, 34], "900 K": [0.036, 0.36, 3.6, 34]}}, "fermi_level_above_the_conduction_band_bottom_eV": {"300 K": [-0.09, -0.03, 0.06, 0.27], "600 K": [-0.23, -0.11, 0.02, 0.26], "900 K": [-0.4, -0.23, -0.04, 0.24]}, "conductivity_mass_in_electron_masses": {"300 K": [0.62, 0.62, 0.63, 0.72], "600 K": [0.65, 0.65, 0.66, 0.75], "900 K": [0.69, 0.69, 0.7, 0.79]}, "seebeck_mass_in_electron_masses": {"300 K": [1.2, 1.2, 1.2, 1.3], "600 K": [1.3, 1.3, 1.3, 1.4], "900 K": [1.3, 1.3, 1.3, 1.4]}, "highest_power_factor_over_relaxation_time_1e10_W_per_m_K2_s": {"300 K": 9.4, "600 K": 26, "900 K": 47}, "doping_at_that_power_factor_per_cm3": {"300 K": 1e+20, "600 K": 3e+20, "900 K": 7e+20}, "seebeck_coefficient_at_that_power_factor_microvolt_per_K": {"300 K": -132, "600 K": -135, "900 K": -131}, "gap_of_these_bands_eV": 4.18}, "ground_state": {"method": "r²SCAN", "program": "our DFT code", "energy_above_hull_meV_per_atom": 0, "magnetic_order_without_4f_moments": "none"}, "notes_on_the_results": {"notes": ["The bands are r²SCAN's, corrected by a fit to HSE06's own levels at 60 k-points. Near the edges the fit misses a point that is left out of it by about 1 meV, on average.", "The bands have a gap of 4.18 eV, against a gap of 3.48 eV in r²SCAN. The 4f electrons of Tm are held in the core. That leaves out their moments, which would scatter the carriers, and their levels, which may lie in the gap and trap them.", "Within 0.3 eV of their bottom, the conduction bands have minima at K (2 valleys) and at Γ (one valley, 0.02 eV higher). Valleys with a barrier of under 15 meV between them count as one.", "These bands leave out spin–orbit coupling, which our DFT code can't give with the PAW files that we made to hold 4f in the core. It would change the coefficient wherever it splits or moves a band's edge. In VASP's r²SCAN, the bands have a gap of 3.39 eV with it, and a gap of 3.46 eV without.", "The remaining notes are on the crystal's structure and ground state.", "Learned potentials relaxed some other structures of this formula and put them higher, and DFT didn't calculate them, so one may still be lower."]}, "run_times": {"this_property": ["Our DFT code, r²SCAN single point with band energies, 5 runs (5 atoms, 144 k-points): from 5 s (bands at 12 k-points) to 9 s (bands at 100 k-points) on 4 vCPUs (AMD EPYC), summing to 33 s.", "Gaussian-process model of a hybrid's correction to the bands, 3 runs: 1 to 2 s each on 4 vCPUs (AMD EPYC), summing to 4 s.", "Our DFT code, HSE06 single point with band energies, 2 runs (5 atoms, 75 k-points, light settings): 84 s (bands at 20 k-points) and 87 s (bands at 28 k-points) on 16 vCPUs (AMD EPYC).", "BoltzTraP2, band interpolation and Boltzmann transport (5 atoms, 4 bands, 191 irreducible k-points): 9 s on 4 vCPUs (AMD EPYC).", "BoltzTraP2, band interpolation and search for valleys (5 atoms, 4 bands, 191 irreducible k-points): 6 s on 4 vCPUs (AMD EPYC).", "Together these used 49 vCPU-minutes."]}}